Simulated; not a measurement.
{"formula": "NpPu3S4", "space_group": "Pm-3m", "property": "relaxed structure and formation energy", "method": {"name": "r²SCAN", "program": "dft", "known_error": "On compounds of Pa to Cm in our tests, with or without rVV10, it missed over 50 measured formation enthalpies by 0.07 to 0.08 eV per atom and 147 volumes by 2.2% on average."}, "notes": ["A learned potential took the relaxation's first steps, and DFT finished it. No distortion of lower symmetry was looked for, except any that an order of spins or orbitals brings, so the crystal may be unstable against one.", "The values with spin–orbit coupling rest on a further run, with no atom moved and the spins started along c. All the others leave it out. With Pa to Cm we haven't tested the coupling's effect on the formation energy against measurement, and it can differ much between functionals and between programs.", "The hull is built from a list of measured and predicted phases of these elements, in the same method. Most of those were relaxed by a learned potential and then loosely by DFT, which in a few left the potential's cell as it was.", "In our tests the cohesive energies of Th to Cm missed by up to 1 eV per atom.", "The density takes Pu's mass number as 244.", "The states at the Fermi level are averaged over about 0.1 eV.", "A label such as S1 counts that element's sites, in the structure's order.", "Our list of phases has no other structure of this formula, so none was compared.", "A partly filled 5f shell has several states in r²SCAN, and a calculation can end in one that is up to 0.1 eV per atom above the lowest, with another gap and another ranking of the magnetic orders. In our tests, r²SCAN's volumes for metals with moments on uranium, plutonium or americium ran from 6% too small to 15% too large.", "The moments on neptunium and plutonium are the spins alone, without the orbital moment, which opposes the spin and is usually as large or larger. The real moments on neptunium and plutonium, and their order, may be quite different, and in many such metals they vanish. With five 5f electrons plutonium's real moment is about 1 μB at most, and with six it is zero, so a larger spin here doesn't mean a larger real moment.", "Neptunium and plutonium have no stable isotopes, so this crystal is radioactive.", "DFT can miss strong correlation in the 5f bands of neptunium and plutonium, so the real states at the Fermi level may be quite different.", "r²SCAN can give a metal moments that are too large, or that the real one lacks, and can choose the wrong order."], "values": {"formation_energy_eV_per_atom": -2.134, "energy_above_hull_meV_per_atom": 20, "cohesive_energy_eV_per_atom": 5.37, "band_gap_eV": 0.0, "states_at_fermi_level_per_eV_per_atom": 0.78, "unenhanced_sommerfeld_coefficient_mJ_per_K2_per_mol_of_atoms": 1.84, "density_g_per_cm3": 10.0, "volume_Å3_per_atom": 22.79, "magnetic_order": "ferromagnetic", "kind_of_order_is_decided_in_this_method": true, "net_moment_μB_per_formula_unit": 21.17, "formation_energy_with_spin_orbit_eV_per_atom": -2.061, "band_gap_with_spin_orbit_eV": 0.0, "states_at_fermi_level_with_spin_orbit_per_eV_per_atom": 0.83, "dimensions_of_bonding": 3, "is_polar": false, "nearest_neighbours_Å": {"Np–S": 2.84, "Pu–S": 2.84}, "neighbours": {"Np": "6 S at 2.84 Å [NpS₆ octahedron]", "Pu": "6 S at 2.84 Å [PuS₆ octahedron]", "S1": "6 Pu at 2.84 Å", "S2": "2 Np at 2.84 Å and 4 Pu at 2.84 Å"}, "lowest_mixture_of_other_formulas": [{"formula": "PuS", "space_group": "R-3m", "share_of_atoms": 0.75, "formation_energy_eV_per_atom": -2.183, "structure_is_from": "the Materials Project"}, {"formula": "NpS", "space_group": "Fm-3m", "share_of_atoms": 0.25, "formation_energy_eV_per_atom": -2.067, "structure_is_from": "the Materials Project"}], "energy_above_that_mixture_meV_per_atom": 20}, "structure": {"cell": {"a": 5.67}, "sites": [["Np", "1a", 0, 0, 0], ["Pu", "3c", 0, 0.5, 0.5], ["S", "1b", 0.5, 0.5, 0.5], ["S", "3d", 0.5, 0, 0]], "relaxed_in": "r²SCAN", "before_relaxation": {"source": "a calculated one from the Alexandria database", "left_out_as_compressed": true, "compared_with": "the relaxed cell, which is over 3% larger"}}, "notes_on_the_results": {"notes": ["Through its 6 S, Np shares edges with 12 Pu, and corners with 6 Np (Np–S–Np 180°). Through its 6 S, Pu shares edges with 4 Np and 8 Pu, and corners with 6 Pu (Pu–S–Pu 180°).", "The formation energy is relative to α-Np, distorted δ-Pu (not its usual form, antiferromagnetic in r²SCAN, unlike the real metal) and orthorhombic S₈."]}, "run_times": {"relaxation_and_ground_state": ["The learned potential PET-OMat, first guess at the structure, which DFT may not use (8 atoms): 12 s on 4 vCPUs (AMD EPYC).", "r²SCAN single point, 17 runs (8 atoms, spin-polarised): from 26 s (54 k-points) to 2.1 min (5×5×5 k-mesh, light settings) on 4 vCPUs (Intel Xeon), summing to 16 min.", "r²SCAN single point, 10 runs (spin-polarised): from 23 s (16 atoms, 128 k-points, light settings) to 95 s (16 atoms, 250 k-points) on 16 vCPUs (Intel Xeon), summing to 9.5 min.", "r²SCAN relaxation, 5 runs (spin-polarised): from 36 s (8 atoms, 256 k-points, 6 steps) to 4.4 min (16 atoms, 175 k-points, 5 steps) on 16 vCPUs (Intel Xeon), summing to 10 min.", "r²SCAN single point with band energies (8 atoms, 500 k-points, bands at 125 k-points, spin-polarised): 70 s on 16 vCPUs (Intel Xeon).", "r²SCAN single point with density of states (8 atoms, 108 k-points, 864-point k-mesh for the density of states, spin-polarised): 24 s on 16 vCPUs (Intel Xeon).", "r²SCAN+SOC single point with density of states (8 atoms, 108 k-points, 864-point k-mesh for the density of states): 7.8 min on 16 vCPUs (Intel Xeon).", "Together these used 8.8 vCPU-hours."]}}